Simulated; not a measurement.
{"formula": "Ba(NH3)(BH4)2", "space_group": "Pnma", "property": "Seebeck coefficient against doping and temperature", "of": {"carriers": "holes"}, "method": {"name": "Boltzmann equation at a constant relaxation time, on HSE06's bands with spin–orbit coupling, as our own script fitted them to its levels and r²SCAN's", "program": "The DFT code and BoltzTraP2 26.3.1", "known_error": "In our only tests with gaps over 1 eV in r²SCAN, on three oxides and TiCoSb, whose gaps reach 2.2 eV, it fell short of all 14 measured coefficients, typically by a third."}, "notes": ["BoltzTraP2 interpolated the bands from 98 k-points that symmetry leaves distinct, and misses further points near the edges by about 2 meV.", "Each mass is that of one parabolic band with as many holes and the same conductivity or Seebeck coefficient.", "The values without an axis are for grains of all orientations side by side.", "While one sign of carrier conducts, the coefficient depends on how the relaxation time changes with energy, and not on its length. The second set of values has scattering in proportion to the density of states, which in doped crystals missed measurements by more, nearly always falling short, and sometimes had the wrong sign.", "Doping only moves the Fermi level in the static crystal's bands, which is crude at 10²¹ per cm³. Phonon drag and polarons are left out, and whether the crystal can be so doped or so heated isn't calculated.", "The remaining notes are on the crystal's structure and ground state.", "The gap in r²SCAN is typically 20 to 30% too narrow, by our tests."], "caution": "Some of these results are doubtful; see the notes after them.", "structure": {"cell": {"a": 12.733, "b": 5.007, "c": 9.178}, "sites": [["Ba", "4c", 0.1598, 0.25, 0.073], ["B", "4c", 0.228, 0.25, 0.3921], ["B", "4c", 0.4737, 0.25, 0.6603], ["N", "4c", 0.3813, 0.25, 0.0568], ["H", "4c", 0.1334, 0.25, 0.3718], ["H", "4c", 0.244, 0.25, 0.5233], ["H", "4c", 0.3921, 0.25, 0.7296], ["H", "4c", 0.4032, 0.25, 0.9504], ["H", "4c", 0.4503, 0.25, 0.5306], ["H", "8d", 0.0248, 0.0498, 0.8136], ["H", "8d", 0.0852, 0.5877, 0.6039], ["H", "8d", 0.2328, 0.5518, 0.835]], "relaxed_in": "r²SCAN", "starting_structure": "a measured one from the Crystallography Open Database"}, "values": {"net_doping_per_cm3": [1e+18, 1e+19, 1e+20, 1e+21], "seebeck_coefficient_microvolt_per_K": {"300 K": [759, 561, 362, 161], "600 K": [798, 599, 401, 199], "900 K": [827, 628, 430, 231]}, "seebeck_coefficient_with_scattering_by_density_of_states_microvolt_per_K": {"300 K": [736, 538, 340, 145], "600 K": [789, 591, 392, 193], "900 K": [824, 626, 427, 229]}, "seebeck_coefficient_by_axis_microvolt_per_K": {"a": {"300 K": [787, 588, 389, 184], "600 K": [810, 612, 413, 210], "900 K": [830, 631, 433, 232]}, "b": {"300 K": [748, 550, 351, 149], "600 K": [788, 590, 391, 190], "900 K": [823, 625, 426, 228]}, "c": {"300 K": [734, 535, 337, 138], "600 K": [788, 590, 391, 193], "900 K": [827, 629, 431, 234]}}, "conductivity_over_relaxation_time_1e18_per_ohm_m_s": {"300 K": [0.0047, 0.047, 0.47, 4.4], "600 K": [0.0032, 0.032, 0.32, 2.9], "900 K": [0.0023, 0.023, 0.23, 2.2]}, "conductivity_over_relaxation_time_by_axis_1e18_per_ohm_m_s": {"a": {"300 K": [0.0052, 0.052, 0.53, 5.4], "600 K": [0.0041, 0.041, 0.41, 3.9], "900 K": [0.0031, 0.031, 0.31, 2.9]}, "b": {"300 K": [0.006, 0.06, 0.6, 5.4], "600 K": [0.0037, 0.037, 0.37, 3.3], "900 K": [0.0026, 0.026, 0.26, 2.4]}, "c": {"300 K": [0.003, 0.029, 0.29, 2.4], "600 K": [0.0017, 0.017, 0.17, 1.5], "900 K": [0.0012, 0.012, 0.12, 1.1]}}, "fermi_level_below_the_valence_band_top_eV": {"300 K": [-0.18, -0.12, -0.06, 0.01], "600 K": [-0.4, -0.28, -0.16, -0.03], "900 K": [-0.64, -0.46, -0.28, -0.09]}, "conductivity_mass_in_electron_masses": {"300 K": [5.9, 5.9, 6.0, 6.4], "600 K": [8.8, 8.8, 8.9, 9.7], "900 K": [12, 12, 12, 13]}, "seebeck_mass_in_electron_masses": {"300 K": [7.8, 7.8, 7.7, 6.8], "600 K": [5.3, 5.3, 5.2, 4.8], "900 K": [4.4, 4.4, 4.4, 4.2]}, "highest_power_factor_over_relaxation_time_1e10_W_per_m_K2_s": {"300 K": 12, "600 K": 12, "900 K": 11}, "doping_at_that_power_factor_per_cm3": {"300 K": 7e+20, "600 K": 1e+21, "900 K": 1e+21}, "seebeck_coefficient_at_that_power_factor_microvolt_per_K": {"300 K": 188, "600 K": 199, "900 K": 231}, "gap_of_these_bands_eV": 7.27}, "ground_state": {"method": "r²SCAN", "program": "dft", "energy_above_hull_meV_per_atom": 0, "magnetic_order": "none"}, "notes_on_the_results": {"notes": ["The holes are so heavy that they may hop rather than move in bands, which the calculation assumes.", "The bands are r²SCAN's, corrected by a fit to HSE06's own levels at 35 k-points. Near the edges the fit misses a point that is left out of it by about 7 meV, on average.", "The bands have a gap of 7.27 eV, against a gap of 6.35 eV in r²SCAN with spin–orbit coupling.", "Within 0.3 eV of their top, the valence bands have maxima at a point near k = (0.28, 0.29, 0) (2 valleys), at a point near k = (0.5, 0.28, 0) (2 valleys, 0.01 eV lower), at the zone-boundary point k = (0.5, 0.5, 0) (one valley, shared by 2 bands, 0.08 eV lower), at a point near k = (0, 0.11, 0.5) (2 valleys, 0.24 eV lower) and further off at other points. Here k is in the reciprocal axes of the conventional cell. Near the valence band's top the fit misses one of HSE06's own levels by 41 meV, so a valley there may be only the fit's, and the holes' masses and coefficients may be well off. Valleys with a barrier of under 15 meV between them count as one.", "The highest power factor is sought among the dopings of 10¹⁷ to 10²¹ per cm³ that give the coefficient the carriers' own sign, and leave the Fermi level within 0.5 eV of the gap. At 600 and 900 K it is still rising at one of those limits.", "The remaining notes are on the crystal's structure and ground state.", "Its volume ends 5% smaller than in the measured structure from which it began, which is beyond the usual error.", "The crystal's relaxation began in space group P2_12_12_1 with 60 atoms in the primitive cell, and ended within 0.03 Å of the higher symmetry of space group Pnma."]}, "run_times": {"this_property": ["r²SCAN+SOC single point with band energies, 5 runs (60 atoms, 16 k-points): from 34 s (bands at 5 k-points) to 4.7 min (bands at 92 k-points) on 16 vCPUs (Intel Xeon), summing to 7.5 min.", "Gaussian-process model of a hybrid's correction to the bands, 3 runs: 1 to 2 s each on 4 vCPUs (Intel Xeon), summing to 4 s.", "HSE06+SOC single point with band energies, 2 runs (60 atoms, 8 k-points, light settings): 3.2 min (bands at 12 k-points) and 7.3 min (bands at 18 k-points) on 32 vCPUs (Intel Xeon).", "BoltzTraP2, band interpolation and Boltzmann transport (60 atoms, 35 bands, 98 irreducible k-points): 5 s on 4 vCPUs (Intel Xeon).", "BoltzTraP2, band interpolation and search for valleys (60 atoms, 35 bands, 98 irreducible k-points): 2 s on 4 vCPUs (Intel Xeon).", "Together these used 7.6 vCPU-hours."]}}